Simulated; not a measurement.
{"formula": "SnMoF5", "space_group": "C2/c", "property": "Mössbauer parameters", "of": {"nucleus": "119Sn"}, "method": {"name": "r²SCAN", "program": "dft", "known_error": "In our tests its isomer shifts missed 27 measured ones by 0.12 mm/s on average, and its splittings were typically a quarter off, and too large for tin(II)."}, "notes": ["Those differ slightly, which adds to the error of any difference between the runs, and can by itself fail a check.", "The parameters are for atoms at rest. Velocities are for the γ ray of 23.87 keV. They are calculated without the U, on the structure and in the magnetic order that r²SCAN+U gave. The splitting has the sign of eQVzz, for the excited level's tabulated quadrupole moment Q of −132 mb (Stone, IAEA, INDC(NDS)-0833, 2021).", "The hyperfine field rests on the calculated magnetic order, leaves out its orbital and dipolar parts, and isn't given as a value. At Sb in Pd₂MnSb it was 15% too large (Phys. Rev. C 13, OSTI 7362589).", "The isomer shift is against CaSnO₃ or SnO₂, from the density at the nucleus by a straight line that is fitted to the measured shifts of 27 sites. How well it ranks similar crystals hasn't been tested.", "Spin–orbit coupling is left out, which can move the gradients at and beside Sn. In our tests it moved some heavy elements' by next to nothing, and Bi's in Bi₂Se₃ by over half.", "The gradients are those of the magnetic state, whose order, uneven filling of the orbitals or slight distortion can give a site a gradient or an asymmetry that the structure's symmetry forbids.", "The remaining notes are on the crystal's structure and ground state.", "The gap in r²SCAN+U may be too narrow, but a U on Mo or W can also open a gap in a crystal that is really a metal.", "r²SCAN+U can choose the wrong magnetic order, or give one to a crystal that really has none."], "caution": "The crystal's structure or ground state is in some doubt; see the notes after the results.", "structure": {"cell": {"a": 7.388, "b": 7.553, "c": 7.712, "beta": 98.44}, "sites": [["Sn", "4e", 0, 0.5402, 0.25], ["Mo", "4a", 0, 0, 0], ["F", "4e", 0, 0.1028, 0.25], ["F", "8f", 0.0974, 0.2369, 0.6168], ["F", "8f", 0.2702, 0.0703, 0.0103]], "relaxed_in": "r²SCAN+U (U = 2.7 eV on Mo)", "starting_structure": "a calculated one from the Alexandria database"}, "values": {"sites": {"Sn": {"isomer_shift_mm_per_s": 3.95, "quadrupole_splitting_mm_per_s": 1.37, "Vzz_1e21_V_per_m2": -15.6, "asymmetry": 0.62, "Vzz_axis": "along b", "contact_hyperfine_field_T": null}}}, "ground_state": {"method": "r²SCAN+U", "program": "dft", "energy_above_hull_meV_per_atom": 23, "magnetic_order": "antiferromagnetic"}, "notes_on_the_results": {"notes": ["At Sn the calculation gives a contact hyperfine field of zero.", "By Löwdin's projections, Sn's valence shell holds 1.84 s and 0.99 p electrons, of which the p orbital along the axis of Vzz holds 0.42 electrons, and the two across it 0.29 each on average. These counts move charge from anions to cations, so they compare only between sites with like neighbours, and to about 0.03 electron. In our tests an imbalance of under 0.2 electron followed the gradient poorly. In a few test crystals an s electron was worth about +3.6 mm/s of shift, and a p electron −0.4.", "The remaining notes are on the crystal's structure and ground state.", "The crystal's relaxation moved far from the starting structure."]}, "run_times": {"this_property": ["r²SCAN single point (14 atoms, 45 k-points, spin-polarised): 18 s on 4 vCPUs (AMD EPYC).", "r²SCAN single point (14 atoms, 192 k-points, spin-polarised): 18 s on 16 vCPUs (AMD EPYC).", "r²SCAN single point with electric field gradients (14 atoms, 192 k-points, spin-polarised): 32 s on 16 vCPUs (AMD EPYC).", "r²SCAN single point (14 atoms, 192 k-points, spin-polarised): 37 s on 16 vCPUs (AMD EPYC).", "Together these used 24 vCPU-minutes."]}}